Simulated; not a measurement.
{"formula": "SrMg3", "space_group": "R-3m", "property": "Bader charges", "method": {"name": "r²SCAN, with Bader's analysis of the density", "program": "our DFT code", "known_error": "In our tests on over 100 crystals, our DFT code's and VASP's mean charges of an element differed by 0.01 e in the median, and by about 0.3 e at most, in perchlorates, where our DFT code's match a calculation with all the electrons."}, "notes": ["Sites are numbered by element in the order of the structure's list, and are given only where an element's atoms differ by 0.05 e or more.", "A Bader charge is not an oxidation state: in a salt it's usually smaller, and in an alloy it also counts how the atoms share the space.", "Our own script averages the atoms' charges, and gives any maximum of the density on a bond between two like atoms of a non-metal or metalloid to those atoms.", "Electrons between the atoms, as in an electride, count as an atom's unless the density has a maximum there."], "structure": {"cell": {"a": 6.352, "c": 30.552}, "sites": [["Sr", "3a", 0, 0, 0], ["Sr", "6c", 0, 0, 0.143], ["Mg", "3b", 0, 0, 0.5], ["Mg", "6c", 0, 0, 0.3336], ["Mg", "18h", 0.1659, 0.8341, 0.2513]], "relaxed_in": "r²SCAN", "starting_structure": "a calculated one from the Alexandria database"}, "values": {"mean_charges_e": {"Sr": 1.22, "Mg": -0.41}, "charges_of_unlike_sites_e": {"Sr1": 1.29, "Sr2": 1.19, "Mg1": -0.28, "Mg2": -0.94, "Mg3": -0.25}, "mean_basin_volumes_Å3": {"Sr": 24.4, "Mg": 31.4}}, "ground_state": {"method": "r²SCAN", "program": "our DFT code", "energy_above_hull_meV_per_atom": 11, "magnetic_order": "none"}, "notes_on_the_results": {"notes": ["The remaining notes are on the crystal's structure and ground state.", "The crystal's relaxation began in space group C2/m with 12 atoms in the primitive cell, and ended within 0.03 Å of the higher symmetry of space group R-3m."]}, "run_times": {"this_property": ["Our DFT code, r²SCAN single point with Bader charges (12 atoms, 256 k-points): 14 s on 16 vCPUs (AMD EPYC)."]}}